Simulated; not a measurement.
{"formula": "Zr5AlSn3", "space_group": "P6_3/mcm", "property": "surface energy and work function", "of": {"face": "(0 0 0 1)", "terminations": ["Zr3Sn3, with Zr2Al at 1.47 Å beneath it as cut", "Zr2Al, with Zr3Sn3 at 1.47 Å beneath it as cut"]}, "method": {"name": "r²SCAN on a slab", "program": "dft", "known_error": "In our r²SCAN tests, work functions were 0.2 eV too low on average and up to 0.7 (37 faces of 16 crystals), and five elements' mean surface energies within 21% of measurement; compounds' are untested."}, "notes": ["The surface stress is rough: in our test on one face of a metal, it went from 0.8 to 1.9 N/m with the mesh and the thickness.", "The cut breaks 21.3 Zr–Zr (2.95 to 3.77 Å), 18.3 Zr–Sn (3.08 to 3.12 Å), 4.6 Sn–Sn (3.56 Å), 4.6 Zr–Al (2.77 Å) and 1.5 Al–Al (2.95 Å) bonds per nm², for the two new faces together.", "The slab's two sides differ, so its energy and stress are their means, and any pair of numbers is in the order of the terminations.", "The slab is bare and stoichiometric. A learned potential (PET-OMat) chose its cut and starting positions, from which r²SCAN relaxed it, with its middle held. A reconstruction may have been missed, and no other thickness was tried.", "The values leave out spin–orbit coupling."], "structure": {"cell": {"a": 8.712, "c": 5.895}, "sites": [["Zr", "4d", "1/3", "2/3", 0], ["Zr", "6g", 0.2692, 0, 0.25], ["Al", "2b", 0, 0, 0], ["Sn", "6g", 0.6141, 0, 0.25]], "relaxed_in": "r²SCAN", "starting_structure": "a measured one from the Crystallography Open Database", "slab": {"atoms": 36, "thickness_A": 11.8, "surface_cell": {"a": 8.71, "b": 8.71, "gamma": 120.0}}}, "values": {"mean_surface_energy_J_per_m2": 1.73, "work_function_eV": [4.06, 3.27], "mean_tensile_surface_stress_averaged_over_directions_N_per_m": 1.5, "outer_atoms_move_out_from_slab_middle_A": [{"Zr": -0.13, "Sn": 0.07}, {"Zr": -0.19, "Al": 0.01}]}, "ground_state": {"method": "r²SCAN", "program": "dft", "energy_above_hull_meV_per_atom": 0, "magnetic_order": "none"}, "notes_on_the_results": {"notes": ["Another cut of this face gives 1.7 J/m².", "Another cut of this face gives 1.69 J/m², as the mean of its two sides."]}, "run_times": {"this_property": ["The learned potential PET-OMat, first guess at the structure, which DFT may not use (18 atoms): 14 s on 4 vCPUs (AMD EPYC).", "The learned potential PET-OMat, screening and relaxations of candidate slabs, 4 runs: from 72 s (at most 112 atoms, 1 face) to 3.4 min (at most 112 atoms, 11 faces) on 16 vCPUs (AMD EPYC), summing to 7.9 min.", "r²SCAN relaxation in a fixed cell, 6 runs (cell with vacuum): from 36 s (36 atoms, 35 k-points, 5 steps) to 6.2 min (108 atoms, 12 k-points, 8 steps) on 16 vCPUs (AMD EPYC), summing to 14 min.", "r²SCAN single point, 11 runs: from 15 s (18 atoms, 539 k-points) to 4.8 min (108 atoms, 24 k-points, cell with vacuum) on 16 vCPUs (AMD EPYC), summing to 18 min.", "Together these used 11 vCPU-hours.", "These runs were for 6 cuts of its faces together."]}}